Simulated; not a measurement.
{"formula": "La2Co2O3Se2", "space_group": "I4/mmm", "property": "orbital make-up of the electronic states", "method": {"name": "r²SCAN, with Löwdin's projections of the states", "program": "our DFT code", "known_error": "In our tests on 61 crystals, our DFT code and VASP agreed within 0.05 eV on a centre and 1 point on a share nine times in ten, but another choice of orbitals often changes a share by 10 to 60% of itself, and typically moves a centre by 0.1 eV, or by 0.3 for an early metal's d and 0.7 for a metal's p."}, "notes": ["Our DFT code projects the states on free atoms' orbitals, made orthogonal by Löwdin's method, and our own script averages over energy, so counts and shares are approximate.", "A shell's centre is the mean energy of the middle 80% of its filled states, over all its element's atoms, and its marks are the means around their 10% and 90% points. Its count includes its share of the bonds, so a formally empty shell has one too.", "What a shell has below the lowest energy that is counted, as in the 2s bands of N, O and F, is left out, so its count can be short.", "Energies are from the valence-band top, and states are counted down to −12 eV. A shell may have gaps between its marks, so its centre is a mean and needn't be a level. Weight in a distant band can pull a mark far out, and the centre too.", "The shares of the highest filled and the lowest empty state are means over any states that are degenerate with them. Those within 0.3 eV can differ, since a flatter band nearby can outweigh that state.", "The rest of the states lies in shells that aren't named, such as most elements' outer s, or in no orbital, as between the atoms. Most metals' empty p shells aren't projected on, so their neighbours' counts and shares take in part of that weight.", "The d shell of La is wide enough to take in part of the neighbours' states, so its weight in the filled states can be too high.", "The f shell of La is empty in the free atom, so its count is mixed in from other states, and its weight in the filled states depends much on the projection.", "These states are calculated without spin–orbit coupling, which would split Se 4p.", "The remaining notes are on the crystal's structure and ground state.", "r²SCAN can choose the wrong magnetic order, or give one to a crystal that really has none.", "r²SCAN puts the magnetic metals Cr, Fe and Co too low in energy beside many of their compounds, so this crystal's energy above the hull may be too high."], "caution": "The crystal's structure or ground state is in some doubt; see the notes after the results.", "values": {"filled_shells": {"La 5d": {"electrons_per_atom": 1.2, "centre_eV": -3.56, "lower_mark_eV": -4.5, "upper_mark_eV": -2.1}, "La 4f": {"electrons_per_atom": 0.2, "centre_eV": -2.66, "lower_mark_eV": -3.8, "upper_mark_eV": -1.2}, "Co 3d": {"electrons_per_atom": 7.4, "centre_eV": -2.55, "lower_mark_eV": -4.9, "upper_mark_eV": -0.5}, "O 2p": {"electrons_per_atom": 4.8, "centre_eV": -3.46, "lower_mark_eV": -5.6, "upper_mark_eV": -1.8}, "Se 4p": {"electrons_per_atom": 4.8, "centre_eV": -2.73, "lower_mark_eV": -4.9, "upper_mark_eV": -0.8}}, "shares_within_0.3_eV_of_the_valence_band_top_percent": {"Co 3d": 88, "O 2p": 10, "Se 4p": 1, "the rest": 1}, "shares_within_0.3_eV_of_the_conduction_band_bottom_percent": {"Co 3d": 92, "O 2p": 4, "Se 4p": 1, "La 5d": 1, "the rest": 1}, "shares_of_the_highest_filled_state_percent": {"Co 3d": 87, "O 2p": 12, "the rest": 1}, "shares_of_the_lowest_empty_state_percent": {"Co 3d": 98, "La 5d": 1, "the rest": 1}}, "structure": {"cell": {"a": 4.062, "c": 18.537}, "sites": [["La", "4e", 0, 0, 0.1834], ["Co", "4c", 0, 0.5, 0], ["O", "2a", 0, 0, 0], ["O", "4d", 0, 0.5, 0.25], ["Se", "4e", 0, 0, 0.4063]], "relaxed_in": "r²SCAN", "starting_structure": "a measured one from the Crystallography Open Database"}, "ground_state": {"method": "r²SCAN", "program": "our DFT code", "energy_above_hull_meV_per_atom": 33, "magnetic_order": "antiferromagnetic"}, "notes_on_the_results": {"notes": ["The remaining notes are on the crystal's structure and ground state.", "In its magnetic order, a distortion shifts atoms by up to 0.02 Å, which is averaged out in the structure that is given.", "Without a U, the gap in r²SCAN of a compound with moments on an open d shell can be several times too narrow."]}, "run_times": {"this_property": ["Our DFT code, r²SCAN single point with density of states (36 atoms, 4×4×4 k-mesh, 294-point k-mesh for the density of states, spin-polarised): 3.6 min on 16 vCPUs (AMD EPYC)."]}}